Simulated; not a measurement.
{"formula": "Sr3Pt3Zn", "space_group": "Cmcm", "property": "orbital make-up of the electronic states", "method": {"name": "r²SCAN, with Löwdin's projections of the states", "program": "our DFT code", "known_error": "In our tests on 61 crystals, our DFT code and VASP agreed within 0.05 eV on a centre and 1 point on a share nine times in ten, but another choice of orbitals often changes a share by 10 to 60% of itself, and typically moves a centre by 0.1 eV, or by 0.3 for an early metal's d and 0.7 for a metal's p."}, "notes": ["Our DFT code projects the states on free atoms' orbitals, made orthogonal by Löwdin's method, and our own script averages over energy, so counts and shares are approximate.", "A shell's centre is the mean energy of the middle 80% of its filled states, over all its element's atoms, and its marks are the means around their 10% and 90% points. Its count includes its share of the bonds, so a formally empty shell has one too.", "In our tests against measurement (in arXiv:1505.05245 and arXiv:2007.11150), r²SCAN put the d states of Zn and Cd 1.6 to 3.2 eV too high.", "Energies are from the Fermi level, and states are counted down to −12 eV, or −17 for Zn 3d. A shell may have gaps between its marks, so its centre is a mean and needn't be a level. Weight in a distant band can pull a mark far out, and the centre too.", "Densities of states are of both spins, and are converged to about 5%, except beside narrow peaks and in dips. Those at the Fermi level are averaged over about 0.1 eV, so beside a steep edge they take in its tail.", "The rest of the states lies in shells that aren't named, such as most elements' outer s, or in no orbital, as between the atoms. Most metals' empty p shells aren't projected on, so their neighbours' counts and shares take in part of that weight.", "The empty d shell of Sr is projected on for the shares, and not for the counts.", "The d shell of Sr is wide enough to take in part of the neighbours' states, so its weight at the Fermi level can be too high.", "These states are calculated without spin–orbit coupling, which would split Pt 5d."], "structure": {"cell": {"a": 4.371, "b": 10.954, "c": 14.32}, "sites": [["Sr", "4c", 0, -0.0005, 0.25], ["Sr", "8f", 0, 0.2818, 0.1051], ["Pt", "4c", 0, 0.6945, 0.25], ["Pt", "8f", 0, 0.4279, 0.5826], ["Zn", "4a", 0, 0, 0]], "relaxed_in": "r²SCAN", "starting_structure": "a calculated one from the Alexandria database"}, "values": {"filled_shells": {"Pt 5d": {"electrons_per_atom": 9.4, "centre_eV": -2.99, "lower_mark_eV": -4.2, "upper_mark_eV": -1.7}, "Zn 3d": {"electrons_per_atom": 10.0, "centre_eV": -7.34, "lower_mark_eV": -7.5, "upper_mark_eV": -7.1}}, "states_at_the_fermi_level_per_eV_per_atom": 0.4, "mean_states_per_eV_per_atom_in_ranges_from_the_fermi_level": {"−1.5 to 0 eV": 0.36, "−0.3 to 0 eV": 0.39, "0 to 0.3 eV": 0.37, "0 to 1.5 eV": 0.51}, "shares_at_the_fermi_level_percent": {"Sr 4d": 39, "Pt 5d": 21, "the rest": 39}, "states_at_the_fermi_level_per_eV_per_atom_of_its_element": {"Sr 4d": 0.37, "Pt 5d": 0.19, "Zn 3d": 0.009}}, "ground_state": {"method": "r²SCAN", "program": "our DFT code", "energy_above_hull_meV_per_atom": 4, "magnetic_order": "none"}, "notes_on_the_results": {"notes": ["Within 1.5 eV of the Fermi level the density of states, per eV and atom and averaged over about 0.1 eV, is highest (0.71) at the upper end of that range. Within 1.5 eV of the Fermi level it is lowest (0.26) at −1.30 eV."]}, "run_times": {"this_property": ["Our DFT code, r²SCAN single point with density of states, 2 runs (14 atoms, 243 k-points, 1,280-point k-mesh for the density of states): 50 to 51 s each on 16 vCPUs (AMD EPYC).", "Of these, the runs added for the analysis of the shells (methods run: r²SCAN) used 14 vCPU-minutes.", "Of these, the runs added for the analysis of the Fermi level (methods run: r²SCAN) used 13 vCPU-minutes.", "A calculation may also rest on runs that weren't added for it."]}}